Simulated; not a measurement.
{"formula": "Na3BiCr2S6", "space_group": "C2/m", "property": "refractive index and optical absorption", "method": {"name": "r²SCAN by independent particles, moved to HSE06's gap, without excitons, local fields, phonons or spin–orbit coupling", "program": "dft", "known_error": "We have no test on magnets, and in our tests on 54 other crystals with direct gaps over 1.2 eV, it missed the refractive index measured below the gap by 3% on average."}, "notes": ["In a magnet one shift for all transitions is crude, and those within an ion's own shell, which colour many such crystals, are missing. If p, d or f levels of Bi form a band edge, spin–orbit coupling mixes them, which can brighten a weak or forbidden transition, though not one that parity forbids, and can shrink the spread between polarisations.", "HSE06 can open a false gap in a magnetic chalcogenide, pnictide or intermetallic compound of V, Cr, Fe, Co or Ni that is really a metal, or make a real gap far too wide: in one of our tests three times the measured one.", "The onsets share the error of HSE06's gap. In our tests on 44 magnetic insulators of 3d metals, HSE06 missed the measured gap, mostly an edge of absorption, by 0.7 eV on average, and was usually too wide.", "Coordinates of k are in the reciprocal axes of the conventional cell.", "The remaining notes are on the crystal's structure and ground state.", "r²SCAN can choose the wrong magnetic order, or give one to a crystal that really has none."], "caution": "Some of these results are doubtful; see the notes after them.", "structure": {"cell": {"a": 6.476, "b": 11.235, "c": 6.933, "beta": 108.57}, "sites": [["Na", "2a", 0, 0, 0], ["Na", "4g", 0, 0.3408, 0], ["Bi", "2d", 0, 0.5, 0.5], ["Cr", "4h", 0, 0.1675, 0.5], ["S", "4i", 0.2035, 0, 0.7114], ["S", "8j", 0.2443, 0.1844, 0.2894]], "relaxed_in": "r²SCAN", "starting_structure": "a calculated one from the Alexandria database"}, "values": {"refractive_index_at_long_wavelengths": 2.63, "electronic_permittivity": 6.91, "refractive_index_at_589_nm": 3.04, "refractive_index_at_589_nm_by_polarisation": {"nearly perpendicular to the ab plane": 2.74, "at 4° from a": 3.1, "along b": 3.26}, "birefringence_at_long_wavelengths": 0.273, "birefringence_at_589_nm": 0.521, "abbe_number": null, "onset_of_direct_absorption_at_1_per_μm_eV": 2.05, "onset_above_band_gap_eV": 0.22, "onset_of_direct_absorption_at_10_per_μm_eV": 3.08, "direct_absorption_at_589_nm_per_μm": 2.2, "efficiency_of_an_ideal_solar_cell_0.5_μm_thick_by_direct_absorption_percent": 17.6}, "ground_state": {"method": "r²SCAN", "program": "dft", "energy_above_hull_meV_per_atom": 53, "magnetic_order": "ferromagnetic", "kind_of_order_is_decided_in_this_method": false}, "notes_on_the_results": {"notes": ["Every transition is moved up by 0.73 eV, which makes the least direct gap 1.94 eV, as in HSE06. The band gap in HSE06 is 1.83 eV, and without phonons nothing is absorbed between the two.", "The transition across r²SCAN's least direct gap, at the zone-boundary point k = (0, 0, 0.5), is weak: its Kane energy 2|p|²/m is 0.21 eV, as a mean over polarisations. The first transition at that point whose mean Kane energy is 1 eV or more lies 1.73 eV higher.", "Some polarisation reaches 1 per μm at 1.96 eV, and at 2.10 eV all of them do, a spread of 0.14 eV. The first polarisation lies at 22° from a and the last along b, 90° apart.", "Up to 9 eV, the mean ε₂, smoothed by 0.1 eV, has peaks of 1.3 at 2.3 eV, 7.3 at 3.9 eV, 9.3 at 4.4 eV and 12 at 5.2 eV.", "Light of 589 nm lies above the direct gap, so the index there is the real part of a complex one, which we haven't tested and which can change fast with the wavelength. The mean index rises by 0.0256 from 656 to 486 nm, for an Abbe number of 79.9, which doesn't count, since the crystal absorbs at or near those wavelengths.", "Sunlight (AM1.5G) offers 19.0 mA/cm² above the band gap of 1.83 eV, of which a film 500 nm thick on a mirror, with no reflection at its front, absorbs 12.6 by direct transitions. With only the radiative loss of a perfect absorber with that gap, a film's efficiency would be 17.6%.", "The remaining notes are on the crystal's structure and ground state.", "The magnetic order is undecided, since the lowest states are too close to rank with confidence.", "The gap depends on the order: in r²SCAN and on the same k-points, another state, with opposed spins and no net moment, has a gap that is 0.26 eV wider.", "Without a U, the gap in r²SCAN of a compound with moments on an open d shell can be several times too narrow."]}, "run_times": {"this_property": ["HSE06 single point with band energies (12 atoms, 36 k-points, bands at 6 k-points, spin-polarised): 60 s on 16 vCPUs (Intel Xeon).", "r²SCAN single point with independent-particle optics (12 atoms, 192 k-points, 48-point k-mesh for the optics, 113 bands, k·p interpolation between the k-points, spin-polarised): 48 s on 16 vCPUs (Intel Xeon).", "r²SCAN single point with independent-particle optics (12 atoms, 192 k-points, 1 k-point for the optics, 28 empty bands, spin-polarised): 41 s on 16 vCPUs (Intel Xeon).", "Together these used 40 vCPU-minutes."]}}